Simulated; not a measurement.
{"formula": "Ba2OTe", "space_group": "Cmcm", "property": "refractive index and optical absorption", "method": {"name": "r²SCAN+rVV10 by independent particles, moved to HSE06's gap, without excitons, local fields, phonons or spin–orbit coupling", "program": "dft", "known_error": "In our tests on 54 crystals with direct gaps over 1.2 eV, it missed the refractive index measured below the gap by 3% on average, while Abbe numbers were about a quarter too high, and absorption near the edge was often only half the measured."}, "notes": ["If p, d or f levels of Te form a band edge, spin–orbit coupling mixes them, which can brighten a weak or forbidden transition, though not one that parity forbids, and can shrink the spread between polarisations.", "The onsets share the error of HSE06's gap. In our tests on 150 semiconductors to which it gave 1 to 4 eV, HSE06 missed the measured gap by 0.3 eV on average, and was up to about 1 eV too narrow in ionic ones.", "The remaining notes are on the crystal's structure and ground state.", "The gap in r²SCAN+rVV10 is typically 20 to 30% too narrow, by our tests."], "caution": "Some of these results are doubtful; see the notes after them.", "values": {"refractive_index_at_long_wavelengths": 2.18, "electronic_permittivity": 4.76, "refractive_index_at_589_nm": 2.32, "refractive_index_at_589_nm_by_polarisation": {"along a": 2.34, "along b": 2.3, "along c": 2.33}, "birefringence_at_long_wavelengths": 0.019, "birefringence_at_589_nm": 0.037, "abbe_number": null, "onset_of_direct_absorption_at_1_per_μm_eV": 2.57, "onset_above_band_gap_eV": 0.14, "onset_of_direct_absorption_at_10_per_μm_eV": 3.66, "direct_absorption_at_589_nm_per_μm": 0, "efficiency_of_an_ideal_solar_cell_0.5_μm_thick_by_direct_absorption_percent": 10.0}, "structure": {"cell": {"a": 4.503, "b": 15.529, "c": 7.578}, "sites": [["Ba", "4a", 0, 0, 0], ["Ba", "4c", 0, 0.3102, 0.25], ["O", "4c", 0, 0.8896, 0.25], ["Te", "4c", 0, 0.6281, 0.25]], "relaxed_in": "r²SCAN+rVV10", "starting_structure": "a calculated one from the Open Quantum Materials Database"}, "ground_state": {"method": "r²SCAN+rVV10", "program": "dft", "energy_above_hull_meV_per_atom": 92, "magnetic_order": "none"}, "notes_on_the_results": {"notes": ["Every transition is moved up by 0.45 eV, which makes the least direct gap 2.42 eV, as in HSE06. That is also its band gap.", "The transition across r²SCAN+rVV10's least direct gap, at Γ, is weak: its Kane energy 2|p|²/m is 0.03 eV, as a mean over polarisations (0.09 along a, 0.00 along b and 0.00 along c). The first transition at that point whose mean Kane energy is 1 eV or more lies 0.66 eV higher.", "Some polarisation reaches 1 per μm at 2.54 eV, and at 3.08 eV all of them do, a spread of 0.54 eV. By axis, it is first reached at 2.54 eV along a, 3.08 eV along b and 2.99 eV along c.", "Up to 9 eV, the mean ε₂, smoothed by 0.1 eV, has a peak of 7.4 at 5.1 eV.", "The mean index rises by 0.1835 from 656 to 486 nm, for an Abbe number of 7.2, which doesn't count, since the crystal absorbs at or near those wavelengths.", "Sunlight (AM1.5G) offers 7.2 mA/cm² above the band gap of 2.42 eV, of which a film 500 nm thick on a mirror, with no reflection at its front, absorbs 5.2. With only the radiative loss of a perfect absorber with that gap, a film's efficiency would be 10.0%.", "Spin–orbit coupling, which is left out, narrows the least direct gap by 0.11 eV, and may move the onsets by as much.", "The remaining notes are on the crystal's structure and ground state.", "The crystal's relaxation began in space group Cmc2_1 with 8 atoms in the primitive cell, and ended within 0.03 Å of the higher symmetry of space group Cmcm.", "The crystal lies 92 meV per atom above another structure of this formula, a measured one (COD 1562112) in space group P4/nmm."]}, "run_times": {"this_property": ["HSE06 single point with band energies (8 atoms, 45 k-points, bands at 4 k-points): 16 s on 16 vCPUs (AMD EPYC).", "r²SCAN+rVV10 single point with independent-particle optics (8 atoms, 60 k-points, 30-point k-mesh for the optics, 108 bands, k·p interpolation between the k-points): 37 s on 4 vCPUs (AMD EPYC).", "r²SCAN+rVV10 single point with independent-particle optics (8 atoms, 60 k-points, 1 k-point for the optics, 37 empty bands): 20 s on 4 vCPUs (AMD EPYC).", "Together these used 8.1 vCPU-minutes."]}}